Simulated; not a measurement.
{"formula": "BaAgAuGeSe4", "space_group": "C2", "property": "refractive index and optical absorption", "method": {"name": "r²SCAN+rVV10 by independent particles, moved to HSE06's gap, without excitons, local fields, phonons or spin–orbit coupling", "program": "dft", "known_error": "In our tests on 54 crystals with direct gaps over 1.2 eV, it missed the refractive index measured below the gap by 3% on average, while Abbe numbers were about a quarter too high, and absorption near the edge was often only half the measured."}, "notes": ["The onsets share the error of HSE06's gap. In our tests on 80 compounds of Cu or Ag, HSE06 missed the measured gap by 0.35 eV on average, and was usually too narrow.", "Coordinates of k are in the reciprocal axes of the conventional cell.", "The remaining notes are on the crystal's structure and ground state.", "r²SCAN+rVV10 puts Cu's and Ag's filled d levels too high, so such a compound's gap is typically 0.6 to 1.1 eV too narrow, and can close."], "caution": "Some of these results are doubtful; see the notes after them.", "values": {"refractive_index_at_long_wavelengths": 2.73, "electronic_permittivity": 7.47, "refractive_index_at_589_nm": 3.08, "refractive_index_at_589_nm_by_polarisation": {"along b": 2.86, "at 23° from c": 3.16, "at 64° from a": 3.2}, "birefringence_at_long_wavelengths": 0.211, "birefringence_at_589_nm": 0.338, "abbe_number": null, "onset_of_direct_absorption_at_1_per_μm_eV": 1.97, "onset_above_band_gap_eV": 1.15, "onset_of_direct_absorption_at_10_per_μm_eV": 2.67, "direct_absorption_at_589_nm_per_μm": 1.4, "efficiency_of_an_ideal_solar_cell_0.5_μm_thick_by_direct_absorption_percent": 14.3}, "structure": {"cell": {"a": 9.983, "b": 8.336, "c": 6.89, "beta": 131.18}, "sites": [["Ag", "2a", 0, 0, 0], ["Ba", "2b", 0, 0.6793, 0.5], ["Au", "2a", 0, 0.3456, 0], ["Ge", "2b", 0, 0.175, 0.5], ["Se", "4c", 0.1827, 0.3394, 0.8778], ["Se", "4c", 0.1869, 0.0111, 0.4899]], "relaxed_in": "r²SCAN+rVV10", "starting_structure": "a calculated one from the Open Quantum Materials Database"}, "ground_state": {"method": "r²SCAN+rVV10", "program": "dft", "energy_above_hull_meV_per_atom": 9, "magnetic_order": "none"}, "notes_on_the_results": {"notes": ["Every transition is moved up by 0.44 eV, which makes the least direct gap 0.82 eV, as in HSE06. That is also its band gap.", "The transition across r²SCAN+rVV10's least direct gap, at the zone-boundary point k = (0, 1, 0), is weak: its Kane energy 2|p|²/m is 0.06 eV, as a mean over polarisations. The first transition at that point whose mean Kane energy is 1 eV or more lies 1.84 eV higher.", "Direct absorption that is under 1 per μm, but can still matter in a thick piece, begins at the least direct gap of 0.82 eV.", "Some polarisation reaches 1 per μm at 1.70 eV, and at 2.16 eV all of them do, a spread of 0.46 eV. The first polarisation lies at 17° from c and the last at 20° from a, 86° apart.", "Up to 8 eV, the mean ε₂, smoothed, has peaks of 8.9 at 3.6 eV, 8.4 at 4.5 eV and 8.9 at 5.7 eV.", "Light of 589 nm lies above the direct gap, so the index there is the real part of a complex one, which we haven't tested and which can change fast with the wavelength. The mean index rises by 0.3283 from 656 to 486 nm, for an Abbe number of 6.3, which doesn't count, since the crystal absorbs at or near those wavelengths.", "Sunlight (AM1.5G) offers 53.3 mA/cm² above the band gap of 0.82 eV, of which a film 500 nm thick on a mirror, with no reflection at its front, absorbs 29.9. With only the radiative loss of a perfect absorber with that gap, a film's efficiency would be 14.3%. That is as uncertain as the absorption near the edge.", "The shift exceeds the gap that it corrects, so the strength of the absorption near the edge is uncertain. If p, d or f levels of Au form a band edge, spin–orbit coupling mixes them, which can brighten a weak or forbidden transition, though not one that parity forbids, and can shrink the spread between polarisations."]}, "run_times": {"this_property": ["HSE06 single point with band energies (8 atoms, 4×4×4 k-mesh, bands at 1 k-point): 48 s on 16 vCPUs (AMD EPYC).", "HSE06 single point (8 atoms, 4×4×4 k-mesh): 59 s on 16 vCPUs (AMD EPYC).", "r²SCAN+rVV10 single point with independent-particle optics, 2 runs (8 atoms, 180 k-points): 78 s (1 k-point for the optics, 16 empty bands) and 17 min (45 empty bands) on 4 vCPUs (AMD EPYC).", "Together these used 1.7 vCPU-hours."]}}